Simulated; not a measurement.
{"formula": "La4Pt5Au2", "space_group": "P2/m", "property": "electric field gradients and quadrupole couplings", "method": {"name": "r²SCAN", "program": "dft", "known_error": "These runs use's own PAW data, which differ from the ground state's."}, "notes": ["The gradients are for atoms at rest. Vzz is the tensor's principal value of largest size. A coupling is the size of eQVzz/h, for the isotope's tabulated quadrupole moment Q (Stone, IAEA, INDC(NDS)-0833, 2021). A site's number counts its element's sites in the structure's order.", "Spin–orbit coupling is left out, which can move the gradients at and beside Pt and Au. In our tests it moved some heavy elements' by next to nothing, and Bi's in Bi₂Se₃ by over half."], "caution": "Some of these results are doubtful; see the notes after them.", "structure": {"cell": {"a": 7.43, "b": 4.084, "c": 8.491, "beta": 92.66}, "sites": [["La", "2m", 0.2311, 0, 0.6044], ["La", "2m", 0.2649, 0, 0.106], ["Pt", "1b", 0, 0.5, 0], ["Pt", "2n", 0.0367, 0.5, 0.3259], ["Pt", "2n", 0.3213, 0.5, 0.8553], ["Au", "2n", 0.4106, 0.5, 0.3535]], "relaxed_in": "r²SCAN", "starting_structure": "a calculated one from the Alexandria database"}, "values": {"sites": {"La1": {"Vzz_1e21_V_per_m2": -10.0, "asymmetry": 0.47, "isotope": "139La", "quadrupole_coupling_size_MHz": 49.8, "highest_NQR_line_MHz": 10.4}, "La2": {"Vzz_1e21_V_per_m2": -8.72, "asymmetry": 0.28, "isotope": "139La", "quadrupole_coupling_size_MHz": 43.5, "highest_NQR_line_MHz": 9.24}, "Pt1": {"Vzz_1e21_V_per_m2": -46.7, "asymmetry": 0.83}, "Pt2": {"Vzz_1e21_V_per_m2": 34.2, "asymmetry": 0.93}, "Pt3": {"Vzz_1e21_V_per_m2": -43.8, "asymmetry": 0.55}, "Au": {"Vzz_1e21_V_per_m2": 37.0, "asymmetry": 0.88, "Vzz_axis": "along b", "isotope": "197Au", "quadrupole_coupling_size_MHz": 489, "highest_NQR_line_MHz": 275}}}, "ground_state": {"method": "r²SCAN", "program": "dft", "energy_above_hull_meV_per_atom": 14, "magnetic_order": "none"}, "notes_on_the_results": {"notes": ["By Löwdin's projections in the DFT code, Au's d orbitals hold 9.62 electrons, and dxy + dx²−y² − (dxz + dyz)/2 − dz² is 0.00, with z along the axis of Vzz. These counts move charge from anions to cations, so they compare only between sites with like neighbours, and to about 0.03 electron. A positive imbalance makes Vzz more positive, but uneven p orbitals, which aren't counted, often outweigh it.", "The gradient at Pt1, Pt2 and Pt3 is what is left of large parts that cancel.", "The gradient at Au is less sure than the known error says. Those of linear gold(I) were 11 to 38% too small, and those of square-planar gold(III) up to 1.9 mm/s off, most of all where the measured one is near zero.", "At La1, La2, Pt1, Pt2 and Pt3, a coarser mesh of k-points may change the gradient by up to a quarter, or by 0.04 × 10²¹ V/m² where it is small.", "We haven't compared a gradient at Pt1, Pt2 and Pt3 with measurement, so the known error doesn't cover it.", "Where the asymmetry is near 1, Vzz's sign and axis say little."]}, "run_times": {"this_property": ["r²SCAN single point with electric field gradients (11 atoms, 720 k-points): 4.7 min on 4 vCPUs (Intel Xeon).", "r²SCAN single point with electric field gradients on a coarser k-mesh as a check (11 atoms, 336 k-points): 74 s on 4 vCPUs (Intel Xeon).", "r²SCAN single point (11 atoms, 336 k-points): 25 s on 16 vCPUs (AMD EPYC).", "Together these used 30 vCPU-minutes."]}}